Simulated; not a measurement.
{"formula": "LaNiRhSbP", "space_group": "P4/nmm", "property": "Bader charges", "method": {"name": "r²SCAN, with Bader's analysis of the density", "program": "our DFT code", "known_error": "In our tests on over 100 crystals, our DFT code's and VASP's mean charges of an element differed by 0.01 e in the median, and by about 0.3 e at most, in perchlorates, where our DFT code's match a calculation with all the electrons."}, "notes": ["A Bader charge is not an oxidation state: in a salt it's usually smaller, and in an alloy it also counts how the atoms share the space.", "Our own script averages the atoms' charges, and gives any maximum of the density on a bond between two like atoms of a non-metal or metalloid to those atoms.", "Electrons between the atoms, as in an electride, count as an atom's unless the density has a maximum there.", "The values leave out spin–orbit coupling."], "structure": {"origin_choice": 2, "cell": {"a": 4.322, "c": 9.932}, "sites": [["La", "2c", 0.25, 0.25, 0.2776], ["Ni", "2c", 0.25, 0.25, 0.5879], ["Rh", "2a", 0.75, 0.25, 0], ["Sb", "2c", 0.25, 0.25, 0.8507], ["P", "2b", 0.75, 0.25, 0.5]], "relaxed_in": "r²SCAN", "starting_structure": "a calculated one from the Open Quantum Materials Database"}, "values": {"mean_charges_e": {"La": 1.57, "Ni": -0.1, "Rh": -0.62, "Sb": -0.15, "P": -0.71}, "mean_basin_volumes_Å3": {"La": 20.6, "Ni": 12.6, "Rh": 19.5, "Sb": 22.5, "P": 17.5}}, "ground_state": {"method": "r²SCAN", "program": "our DFT code", "energy_above_hull_meV_per_atom": 40, "magnetic_order": "none"}, "run_times": {"this_property": ["Our DFT code, r²SCAN single point with Bader charges (10 atoms, 486 k-points): 40 s on 4 vCPUs (Intel Xeon)."]}}